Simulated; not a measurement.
{"formula": "Ag6MgMo10O33", "space_group": "P1", "property": "relaxed structure and formation energy", "method": {"name": "r²SCAN+U (U = 2.7 eV on Mo)", "program": "dft", "known_error": "On oxides and halides with a U in our tests, it missed measured formation enthalpies by 0.03 eV per atom and volumes by 1% on average. Its competing phases and elements may have used any of our builds. Put on one zero, their energies agreed within 0.13 meV per atom in nine of ten, but about one magnetic run in fifty ended in another state."}, "notes": ["The hull is built from a list of measured and predicted phases of these elements, in the same method. Most of those were relaxed by a learned potential and then loosely by DFT, which in a few left the potential's cell as it was.", "The energies of the metals with a U, and of O₂, F₂ and Cl₂, each have a shift that is fitted to measured formation enthalpies.", "A label such as Ag1 counts that element's sites, in the structure's order.", "The formation energy is relative to fcc Ag, hcp Mg, Mo's fitted energy and O₂'s fitted energy.", "Its gap is called direct or indirect in the zone of the magnetic cell, which is twice as large as the crystal's primitive cell and folds its bands.", "The gap in r²SCAN+U may be too narrow, but a U on Mo or W can also open a gap in a crystal that is really a metal.", "r²SCAN+U can choose the wrong magnetic order, or give one to a crystal that really has none.", "A U can give moments to a compound with one d electron that really has none, as it does the metal SrVO₃, and VO₂, whose ions really pair."], "caution": "Some of these results are doubtful; see the notes after them.", "structure": {"cell": {"a": 7.464, "b": 8.884, "c": 11.308, "alpha": 71.58, "beta": 77.36, "gamma": 76.3}, "sites": [["Ag", "1a", 0, 0, 0], ["Ag", "1a", 0.1112, 0.4365, 0.4141], ["Ag", "1a", 0.0854, 0.609, 0.1007], ["Ag", "1a", 0.6449, 0.3998, 0.4139], ["Ag", "1a", 0.6998, 0.0414, 0.498], ["Ag", "1a", 0.9472, 0.4237, 0.945], ["Mg", "1a", 0.775, 0.6441, 0.5619], ["Mo", "1a", 0.0949, 0.1938, 0.235], ["Mo", "1a", 0.1793, 0.0156, 0.5688], ["Mo", "1a", 0.1656, 0.8191, 0.3226], ["Mo", "1a", 0.3029, 0.2721, 0.7023], ["Mo", "1a", 0.405, 0.7706, 0.7899], ["Mo", "1a", 0.5381, 0.2293, 0.1743], ["Mo", "1a", 0.5201, 1.0286, 0.9349], ["Mo", "1a", 0.6041, 0.8274, 0.2695], ["Mo", "1a", 0.8134, 0.2405, 0.7133], ["Mo", "1a", 0.8808, 0.8158, 0.7897], ["O", "1a", 0.1012, 0.1976, 0.6793], ["O", "1a", 0.024, 0.6821, 0.4283], ["O", "1a", 0.1731, 0.178, 0.4289], ["O", "1a", 0.1548, 0.8444, 0.754], ["O", "1a", 0.1296, 0.8191, 0.1764], ["O", "1a", 0.2027, 0.4129, 0.7816], ["O", "1a", 0.2165, 0.8568, 0.5038], ["O", "1a", 0.285, 0.3304, 0.1787], ["O", "1a", 0.3313, 0.0041, 0.2577], ["O", "1a", 0.2989, 0.0581, 0.876], ["O", "1a", 0.362, 0.3802, 0.5454], ["O", "1a", 0.3442, 0.6471, 0.9371], ["O", "1a", 0.401, -0.0001, 0.6221], ["O", "1a", 0.4115, 0.6985, 0.3227], ["O", "1a", 0.4896, 0.1883, 0.001], ["O", "1a", 0.5597, 0.2161, 0.3281], ["O", "1a", 0.5266, 0.6502, 0.6944], ["O", "1a", 0.554, 0.203, 0.7368], ["O", "1a", 0.5246, 0.8673, 0.0693], ["O", "1a", 0.6643, 0.3728, 0.0857], ["O", "1a", 0.5936, 0.8551, 0.8191], ["O", "1a", 0.6924, 0.0209, 0.1769], ["O", "1a", 0.6427, 0.8148, 0.421], ["O", "1a", 0.8052, 0.4151, 0.5626], ["O", "1a", 0.8057, 0.3333, 0.8248], ["O", "1a", 0.7932, 0.015, 0.871], ["O", "1a", 0.785, 0.6885, 0.2243], ["O", "1a", 0.9187, 0.3443, 0.2756], ["O", "1a", 0.8822, 0.726, 0.6698], ["O", "1a", 0.9047, 0.0421, 0.6285], ["O", "1a", 0.9049, 0.6837, 0.941], ["O", "1a", 0.9865, 1.0115, 0.3369], ["O", "1a", 1.06, 0.19, 0.0894]], "relaxed_in": "r²SCAN+U (U = 2.7 eV on Mo)", "before_relaxation": {"source": "a calculated one from the Materials Project", "space_group": "P1", "cell": {"a": 7.751, "b": 9.028, "c": 11.407, "alpha": 73.62, "beta": 79.58, "gamma": 74.72}, "sites": [["Ag", "1a", 0, 0, 0], ["Ag", "1a", 0.0273, 0.4345, 0.4352], ["Ag", "1a", 0.1002, 0.6042, 0.0834], ["Ag", "1a", 0.5841, 0.3756, 0.4388], ["Ag", "1a", 0.6788, 0.0211, 0.5026], ["Ag", "1a", 0.7695, 0.4706, 0.9946], ["Mg", "1a", 0.7193, 0.6174, 0.5919], ["Mo", "1a", 0.0384, 0.1949, 0.2406], ["Mo", "1a", 0.1457, 0.0107, 0.5771], ["Mo", "1a", 0.1779, 0.8218, 0.3122], ["Mo", "1a", 0.2777, 0.239, 0.7169], ["Mo", "1a", 0.3819, 0.7858, 0.8019], ["Mo", "1a", 0.4602, 0.1989, 0.2032], ["Mo", "1a", 0.5272, 0.9997, 0.94], ["Mo", "1a", 0.6384, 0.7937, 0.274], ["Mo", "1a", 0.781, 0.2234, 0.7316], ["Mo", "1a", 0.8797, 0.7988, 0.7821], ["O", "1a", 0.0607, 0.1798, 0.6979], ["O", "1a", 0.0858, 0.663, 0.404], ["O", "1a", 0.1177, 0.175, 0.4457], ["O", "1a", 0.1396, 0.8333, 0.7561], ["O", "1a", 0.1495, 0.8179, 0.1628], ["O", "1a", 0.1796, 0.3652, 0.8102], ["O", "1a", 0.212, 0.8565, 0.4996], ["O", "1a", 0.2163, 0.3318, 0.1934], ["O", "1a", 0.2904, 0.03, 0.2531], ["O", "1a", 0.3055, 0.0031, 0.8805], ["O", "1a", 0.3154, 0.3631, 0.5688], ["O", "1a", 0.3476, 0.6574, 0.9456], ["O", "1a", 0.364, 0.0065, 0.6331], ["O", "1a", 0.4361, 0.7034, 0.3112], ["O", "1a", 0.4565, 0.1575, 0.0139], ["O", "1a", 0.4957, 0.1922, 0.3542], ["O", "1a", 0.4963, 0.6598, 0.7046], ["O", "1a", 0.5304, 0.18, 0.7537], ["O", "1a", 0.5598, 0.839, 0.0707], ["O", "1a", 0.5761, 0.3427, 0.1153], ["O", "1a", 0.6047, 0.8378, 0.8188], ["O", "1a", 0.6575, 0.0013, 0.2006], ["O", "1a", 0.6701, 0.7793, 0.431], ["O", "1a", 0.7572, 0.3959, 0.5803], ["O", "1a", 0.7645, 0.3315, 0.8381], ["O", "1a", 0.7881, 0.0013, 0.8787], ["O", "1a", 0.8285, 0.6624, 0.2271], ["O", "1a", 0.8514, 0.326, 0.2991], ["O", "1a", 0.878, 0.6992, 0.6659], ["O", "1a", 0.8789, 0.022, 0.6345], ["O", "1a", 0.912, 0.6627, 0.9331], ["O", "1a", 0.9716, 0.996, 0.3312], ["O", "1a", 0.9908, 0.2031, 0.0935]]}}, "values": {"formation_energy_eV_per_atom": -1.652, "energy_above_hull_meV_per_atom": 51, "band_gap_eV": 1.25, "gap_is_direct": true, "least_direct_gap_eV": 1.25, "density_g_per_cm3": 5.25, "volume_Å3_per_atom": 13.65, "magnetic_order": "antiferromagnetic", "kind_of_order_is_decided_in_this_method": true, "net_moment_μB_per_formula_unit": 0.0, "dimensions_of_bonding": 3, "is_polar": true, "nearest_neighbours_Å": {"Mo–O": 1.69, "Mg–O": 1.98, "Ag–O": 2.17}, "neighbours": {"Ag1": "5 O at 2.30 to 2.71 Å [1 more O at 3.21 Å]", "Ag2": "5 O (2 at 2.17 to 2.19 and 3 at 2.50 to 2.75 Å, the nearest two 171° apart) [2 more O at 3.03 to 3.08 Å]", "Ag3": "6 O (5 at 2.32 to 2.56 and 1 at 2.89 Å)", "Ag4": "5 O (4 at 2.31 to 2.40 and 1 at 2.83 Å) and 1 Ag at 2.97 Å [1 more O at 3.01 Å]", "Ag5": "5 O at 2.33 to 2.58 Å and 1 Ag at 2.97 Å [1 more O at 3.06 Å]", "Ag6": "5 O at 2.24 to 2.39 Å [distorted AgO₅ trigonal bipyramid]", "Mg": "5 O at 1.98 to 2.14 Å [MgO₅ trigonal bipyramid]", "Mo1, Mo2, Mo3 and Mo7": "6 O at 1.73 to 2.34 Å [MoO₆ octahedron, uneven bonds, angles 72 to 108°]", "Mo4 and Mo5": "5 O (4 at 1.70 to 1.92 and 1 at 2.26 to 2.30 Å) [distorted MoO₅ square pyramid; more O from 2.73 Å]", "Mo6": "6 O (4 at 1.69 to 1.93, 1 at 2.22 and 1 at 2.63 Å) [MoO₆ octahedron, uneven bonds, angles 70 to 108°]", "Mo8": "6 O (4 at 1.71 to 1.93 and 2 at 2.26 to 2.36 Å) [MoO₆ octahedron, uneven bonds, angles 73 to 102°]", "Mo9": "6 O (1 at 1.70 and 5 at 1.91 to 2.23 Å) [MoO₆ octahedron, uneven bonds, angles 72 to 104°]", "Mo10": "6 O (2 at 1.76 to 1.77 and 4 at 2.06 to 2.26 Å, the nearest two 117° apart) [MoO₆ octahedron, uneven bonds, angles 73 to 117°]", "O1, O4 and O21": "3 Mo at 1.87 to 2.24 Å", "O2": "1 Mo at 1.78 Å, 1 Mg at 2.14 Å and 1 Ag at 2.17 Å", "O3 and O10": "2 Mo (1 at 1.77 to 1.84 and 1 at 2.26 to 2.34 Å) and 1 Ag at 2.19 to 2.44 Å", "O5, O11, O16, O31 and O33": "1 Mo at 1.73 to 1.76 Å and 2 Ag at 2.24 to 2.50 Å", "O6, O12, O20, O25 and O27": "1 Mo at 1.69 to 1.71 Å and 1 Ag at 2.31 to 2.45 Å (Mo–O–Ag 132 to 153°)", "O7, O15 and O19": "2 Mo (1 at 1.73 to 1.75 and 1 at 2.22 to 2.36 Å) (133 to 139° apart)", "O8, O14 and O22": "2 Mo at 1.89 to 1.96 Å (114 to 121° apart) and 1 Ag at 2.56 to 2.83 Å", "O9": "4 Mo (3 at 2.13 to 2.26 and 1 at 2.63 Å)", "O13": "2 Mo at 1.84 and 2.30 Å and 1 Ag at 2.40 Å", "O17 and O29": "1 Mo at 1.73 to 1.77 Å and 1 Mg at 1.98 to 2.11 Å", "O18": "3 Mo (1 at 1.91, 1 at 1.99 and 1 at 2.29 Å, the nearest two 151° apart)", "O23": "1 Mo at 1.76 Å, 1 Mg at 2.06 Å and 1 Ag at 2.58 Å", "O24": "1 Mo at 1.91 Å, 1 Mg at 1.99 Å and 2 Ag at 2.32 and 2.53 Å", "O26 and O30": "3 Mo at 1.99 to 2.26 Å and 1 Ag at 2.30 to 2.35 Å", "O28": "1 Mo at 1.74 Å and 3 Ag (1 at 2.34, 1 at 2.75 and 1 at 2.89 Å)", "O32": "2 Mo at 1.91 and 1.93 Å (108° apart) and 1 Ag at 2.51 Å"}, "shortest_distances_of_other_pairs_Å": {"Mo–Mo": 3.11, "Ag–Mg": 3.23, "Ag–Mo": 3.32, "Mg–Mo": 3.42}, "lowest_mixture_of_other_formulas": [{"formula": "Ag4Mo5O17", "space_group": "P-1", "share_of_atoms": 0.52, "formation_energy_eV_per_atom": -1.551, "structure_is_by_analogy": true}, {"formula": "MoO3", "space_group": "P2_1/c", "share_of_atoms": 0.32, "formation_energy_eV_per_atom": -1.901, "structure_is_from": "the Materials Project"}, {"formula": "MgMoO4", "space_group": "C2/m", "share_of_atoms": 0.12, "formation_energy_eV_per_atom": -2.399, "structure_is_from": "the Materials Project"}, {"formula": "Ag", "share_of_atoms": 0.04}], "energy_above_that_mixture_meV_per_atom": 51}, "notes_on_the_results": {"notes": ["DFT reaches this structure both by itself and after a learned potential has taken the relaxation's first steps. No distortion of lower symmetry was looked for, except any that an order of spins or orbitals brings, so the crystal may be unstable against one.", "The crystal's relaxation moved far from the starting structure.", "Through its 5 to 6 O, each Ag shares edges with 0 to 1 Ag, 0 to 1 Mg and 0 to 1 Mo, and corners with 1 to 4 Ag (Ag–O–Ag 75 to 119°), 0 to 1 Mg and 4 to 9 Mo. Through its 5 O, Mg shares an edge with 1 Ag, and corners with 2 Ag and 5 Mo. Through its 5 to 6 O, each Mo shares edges with 0 to 2 Ag and 1 to 3 Mo, and corners with 2 to 5 Ag, 0 to 1 Mg and 2 to 3 Mo (Mo–O–Mo 115 to 179°).", "The MoO₃ in the mixture lies 29 meV per atom below a measured form, which is in space group Pnma (COD 9014987).", "Occupations of the d shells' natural orbitals, out of 1 for each spin, with U = 2.7 eV on Mo: Mo1, 0.42, 0.41, 0.39, 0.38, 0.36 in both spins; Mo2, 0.41, 0.40, 0.39 × 2, 0.37 in both spins; Mo3, 0.41, 0.40, 0.39, 0.38, 0.37 in both spins; Mo4, 0.42, 0.41, 0.40, 0.38, 0.36 in both spins. Other sites are left out.", "The electrons with a U may settle in several states, and this is the lowest that a search found in this cell.", "A U works against bonds between atoms of Mo or W, and favours moments in their place. In our tests the U stretched the Mo–Mo pairs of four halides 0.6 to 0.7 Å beyond their measured lengths, which r²SCAN alone missed by 0.2 to 0.3. It stretched two other crystals' by 0.2, and left several as they were. In this crystal, atoms of Mo or W have moments, and their polyhedra share edges or faces. Not all such neighbours really bond. But if these do, their moments, their couplings and the gap may be false, and a form with shorter bonds may be more stable. An oxide may also seem much more stable than it is: of 36 with such moments, the U lowered the energy above the hull in 28, and by over 100 meV per atom in 11."]}, "run_times": {"relaxation_and_ground_state": ["The learned potential PET-MAD, first guess at the structure, which DFT may not use (50 atoms): 29 s on 4 vCPUs (Intel Xeon).", "r²SCAN+U single point, 33 runs: from 18 s (50 atoms, 12 k-points, spin-polarised, light settings) to 5.0 min (100 atoms, 36 k-points, spin-polarised) on 16 vCPUs, summing to 35 min.", "r²SCAN+U search for the lowest filling of the orbitals, 3 runs (4 k-points, spin-polarised, light settings): from 2.6 min (100 atoms) to 3.4 min (50 atoms) on 16 vCPUs, summing to 9.0 min.", "r²SCAN+U relaxation, 3 runs (50 atoms, spin-polarised): from 34 s (12 k-points, 2 steps) to 19 min (60 k-points, 21 steps) on 16 vCPUs, summing to 22 min.", "r²SCAN+U single point with band energies, 2 runs (100 atoms, 36 k-points, spin-polarised): 10 min (bands at 38 k-points) and 19 min (bands at 80 k-points) on 16 vCPUs.", "Together these used 26 vCPU-hours."]}}